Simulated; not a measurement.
{"formula": "SrLa2GaN", "space_group": "P4/mmm", "property": "orbital make-up of the electronic states", "method": {"name": "r²SCAN+rVV10, with Löwdin's projections of the states", "program": "our DFT code", "known_error": "In our tests on 61 crystals, our DFT code and VASP agreed within 0.05 eV on a centre and 1 point on a share nine times in ten, but another choice of orbitals often changes a share by 10 to 60% of itself, and typically moves a centre by 0.1 eV, or by 0.3 for an early metal's d and 0.7 for a metal's p."}, "notes": ["Our DFT code projects the states on free atoms' orbitals, made orthogonal by Löwdin's method, and our own script averages over energy, so counts and shares are approximate.", "A shell's centre is the mean energy of the middle 80% of its filled states, over all its element's atoms, and its marks are the means around their 10% and 90% points. Its count includes its share of the bonds, so a formally empty shell has one too.", "What a shell has below the lowest energy that is counted, as in the 2s bands of N, O and F, is left out, so its count can be short.", "Energies are from the Fermi level, and states are counted down to −12 eV, or −17 for Ga 4s. A shell may have gaps between its marks, so its centre is a mean and needn't be a level. Weight in a distant band can pull a mark far out, and the centre too.", "Densities of states are of both spins, and are converged to about 5%, except beside narrow peaks and in dips. Those at the Fermi level are averaged over about 0.1 eV, so beside a steep edge they take in its tail.", "The rest of the states lies in shells that aren't named, such as most elements' outer s, or in no orbital, as between the atoms. Most metals' empty p shells aren't projected on, so their neighbours' counts and shares take in part of that weight.", "The empty d shell of Sr is projected on for the shares, and not for the counts.", "The d shells of Sr and La are wide enough to take in part of the neighbours' states, so their weight in the filled states and at the Fermi level can be too high.", "The f shell of La is empty in the free atom, so its count is mixed in from other states, and its weight in the filled states and at the Fermi level depends much on the projection."], "values": {"filled_shells": {"La 5d": {"electrons_per_atom": 1.9, "centre_eV": -1.61, "lower_mark_eV": -4.3, "upper_mark_eV": -0.2}, "La 4f": {"electrons_per_atom": 0.2, "centre_eV": -1.73, "lower_mark_eV": -3.4, "upper_mark_eV": -0.3}, "Ga 4s": {"electrons_per_atom": 1.4, "centre_eV": -5.26, "lower_mark_eV": -5.6, "upper_mark_eV": -4.7}, "Ga 4p": {"electrons_per_atom": 2.6, "centre_eV": -0.74, "lower_mark_eV": -1.5, "upper_mark_eV": -0.2}, "N 2p": {"electrons_per_atom": 4.1, "centre_eV": -2.72, "lower_mark_eV": -3.7, "upper_mark_eV": -1.6}}, "states_at_the_fermi_level_per_eV_per_atom": 0.53, "mean_states_per_eV_per_atom_in_ranges_from_the_fermi_level": {"−1.5 to 0 eV": 0.75, "−0.3 to 0 eV": 0.74, "0 to 0.3 eV": 0.31, "0 to 1.5 eV": 0.54}, "shares_at_the_fermi_level_percent": {"La 5d": 43, "Ga 4p": 34, "Sr 4d": 13, "La 4f": 4, "N 2p": 1, "the rest": 4}, "states_at_the_fermi_level_per_eV_per_atom_of_its_element": {"Sr 4d": 0.34, "La 5d": 0.57, "La 4f": 0.048, "Ga 4s": 0.009, "Ga 4p": 0.9, "N 2p": 0.029}}, "structure": {"cell": {"a": 5.056, "c": 5.131}, "sites": [["Sr", "1a", 0, 0, 0], ["La", "2e", 0, 0.5, 0.5], ["Ga", "1c", 0.5, 0.5, 0], ["N", "1b", 0, 0, 0.5]], "relaxed_in": "r²SCAN+rVV10", "starting_structure": "a calculated one from the Alexandria database"}, "ground_state": {"method": "r²SCAN+rVV10", "program": "our DFT code", "energy_above_hull_meV_per_atom": 54, "magnetic_order": "none"}, "notes_on_the_results": {"notes": ["Within 1.5 eV of the Fermi level the density of states, per eV and atom and averaged over about 0.1 eV, is highest (1.24) at the upper end of that range. Within 1.5 eV of the Fermi level it is lowest (0.27) at +0.25 eV."]}, "run_times": {"this_property": ["Our DFT code, r²SCAN+rVV10 single point with density of states, 2 runs (5 atoms, 7×7×7 k-mesh, 13×13×13 k-mesh for the density of states): 31 to 34 s each on 4 vCPUs (AMD EPYC).", "Of these, the runs added for the analysis of the shells (methods run: r²SCAN+rVV10) used 2.1 vCPU-minutes.", "Of these, the runs added for the analysis of the Fermi level (methods run: r²SCAN+rVV10) used 2.3 vCPU-minutes.", "A calculation may also rest on runs that weren't added for it."]}}